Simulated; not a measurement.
{"formula": "AgAlSe2", "space_group": "I-42d", "property": "point defect", "of": {"defect": "Ho on Ag's site"}, "method": {"name": "r²SCAN supercell at one k-point, searched from several starting structures in PBEsol, corrected for its size, and set against HSE06's band edges, with the 4f electrons of Ho held in the core, as many as Ho³⁺ has", "program": "VASP 6.6.1, with our DFT code for the band edges and the permittivity, and pydefect 0.10.1 for the correction", "known_error": "This sort of defect wasn't checked systematically, but donors' levels deeper than 0.1 eV were 0.4 eV from measured ones on average, and anion vacancies' 0.6 eV; any level at which the 4f shell of Ho gains or loses an electron is missing, and so is any charge that needs one; formation energies were 0.5 eV off for Schottky and Frenkel pairs, nearly all in halides, and a like calculation of neutral oxygen vacancies was 0.8 eV off."}, "notes": ["Charges from +2 to 0 were calculated, in a supercell of 48 atoms whose images lie 11.0 Å apart. There, at one k-point, VASP relaxed eleven defect structures with PBEsol, and then, with r²SCAN, the best at each charge that the defect held. A relaxation stops, often at its first step in the second functional, once it is predicted to gain under 4 meV more in the first or 8 meV in the second, and that gain is counted. One that runs out of steps may have up to 50 meV left. The size correction (after Kumagai and Oba) uses a static permittivity of 8.2 to 8.6 by axis.", "Only the nearest neighbours are listed, so longer bonds may be left out.", "The remaining notes are on the crystal's structure and ground state.", "r²SCAN puts Cu's and Ag's filled d levels too high, so such a compound's gap is typically 0.6 to 1.1 eV too narrow, and can close."], "caution": "Some of these results are doubtful; see the notes after them.", "values": {"host_band_gap_eV": 2.31, "stable_charges": [2, 0], "further_charges_may_be_stable": true, "transition_levels": [{"charges": "+2/0", "above_valence_band_eV": 1.88, "below_conduction_band_eV": 0.42}], "formation_energy_with_fermi_level_at_valence_band_top_eV": {"+2": -0.45, "0": 3.32}, "formation_energy_with_fermi_level_in_mid_gap_eV": 1.86, "growth_for_these_energies": {"favours_the_defect": "most", "chemical_potentials_from_elements_at_0_K_eV": {"Ho": -4.15, "Ag": 0.0}, "in_equilibrium_with": ["elemental Ag", "solid Al₂Se₃ from the Materials Project", "solid Ho₂Se₃ from the Materials Project"]}}, "structure": {"cell": {"a": 6.001, "c": 10.935}, "sites": [["Ag", "4a", 0, 0, 0], ["Al", "4b", 0, 0, 0.5], ["Se", "8d", 0.2875, 0.25, 0.125]], "relaxed_in": "r²SCAN", "starting_structure": "a measured one from the Crystallography Open Database"}, "ground_state": {"method": "r²SCAN", "program": "our DFT code", "energy_above_hull_meV_per_atom": 0, "magnetic_order": "none"}, "notes_on_the_results": {"notes": ["Aligned by the mean electrostatic potential, HSE06's valence-band top lies 0.42 eV below r²SCAN's, and its conduction-band bottom 0.12 eV above r²SCAN's, whose gap is 1.76 eV with the supercell's settings. Unless it is said below, a deep level stays put while those edges move, so its depth changes by that edge's shift.", "The level (+2/0) takes more than one electron at once, but there the charge +1 lies 0.02 eV higher, so near that a negative U isn't shown.", "At a charge of +2, it has 4 Se at 2.74 Å, where Ag had 4 Se at 2.66 Å. At a charge of 0, it has 4 Se at 2.70 to 2.85 Å and 1 Ag at 2.83 Å, where Ag had 4 Se at 2.66 Å, and lies 0.3 Å off the site, and one Ag atom has moved 1.6 Å towards the defect's site.", "The following capture's numbers are only for information, and aren't settled, since one of its two states is never stable. At a charge of +1 the defect can capture a hole from the valence-band top, which frees 1.90 eV. The atoms then move, by 2.3 amu^½ Å in mass-weighted distance, and give 0.16 eV to phonons, so the emission peaks at 1.74 eV. Of that relaxation, 0.09 eV is the correction for the cell's size, mostly for the ions' polarisation beyond it. The motion and its forces are only those within the cell. They relax too little within the cell for the phonons' energy to be told from noise, but by a classical estimate the band is 0.21 eV wide at half its height at 300 K. As it came, that energy is 34 meV, for a Huang–Rhys factor of 4.7, which is only for information. The two states' parabolas cross 4.9 eV up, which is the classical barrier to capture without light. Any error in HSE06's gap passes into these energies. This capture is at the level (+2/+1), 1.90 eV above the valence-band top and 0.41 eV below the conduction-band bottom. That isn't among the levels above, since the state at a charge of +1 misses being stable by 0.02 eV where it comes nearest. In that state the electron traps itself. 76% of its orbital is on one Ho. The Ho's 4 bonds to Se, of 2.74 Å, lengthen by 0.03 Å.", "The 4f electrons of Ho are held in the core, so any band edge, level or trapping that they would bring is left out. No run was made at a negative charge, since the search stops where PBEsol shows no level of the defect's own for more electrons, so such a state isn't ruled out.", "With the Fermi level at the valence-band top, the formation energy is 1.45 eV at a charge of +1. By these runs that charge is never stable.", "With the Fermi level less than 0.22 eV above the valence-band top its energy is below zero, so it would form until it had pushed the Fermi level back."]}, "run_times": {"this_property": ["Our DFT code, r²SCAN single point (8 atoms, 75 k-points): 19 s on 4 vCPUs (Intel Xeon).", "Our DFT code, HSE06 single point with band energies (8 atoms, 75 k-points, bands at 2 k-points): 33 s on 16 vCPUs (Intel Xeon).", "Our DFT code, r²SCAN single point with band energies (8 atoms, 5×5×5 k-mesh, bands at 4 k-points): 10 s on 4 vCPUs (Intel Xeon).", "Our DFT code, r²SCAN DFPT Γ-point phonons, permittivity and Born charges with their ground state (8 atoms, 75 k-points, 672-point k-mesh for the field's response in a reduced basis): 12 min on 16 vCPUs (Intel Xeon).", "pydefect, finite-size charge corrections, 10 runs: 2 to 3 s each on 4 vCPUs (AMD EPYC), summing to 22 s.", "Its runs, timed or not, include those on the perfect crystal, and any on an element, but not those behind its hull of competing phases."]}}